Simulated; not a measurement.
{"formula": "NdRhGe", "space_group": "Pnma", "property": "plasma frequency and Fermi velocity", "method": {"name": "r²SCAN", "program": "Our DFT code and BoltzTraP2 26.3.1", "known_error": "In our tests on 28 metals, its plasma frequencies missed the measured ones by 13% in the median and were mostly too high, most of all in the magnets Fe and FeSn, at 1.7 and 2.6 times the measured."}, "notes": ["BoltzTraP2 interpolated the bands from 375 irreducible k-points. The sums over the Fermi surface are at 300 K, without spin–orbit coupling. The plasma frequency is Drude's, unscreened. All electrons are taken to have one mean free path λ, which isn't calculated. Correlations that make electrons heavier are left out.", "The remaining notes are on the crystal's structure and ground state.", "Nd is calculated as trivalent, with its 4f electrons held in the core, so their moment and levels are left out. Its PAW file is pslibrary's, regenerated with an added f projector that was set by agreement with VASP."], "caution": "The crystal's structure or ground state is in some doubt; see the notes after the results.", "values": {"plasma_frequency_eV": 2.63, "rms_fermi_velocity_1e5_m_per_s": 2.98, "resistivity_times_mean_free_path_1e-16_ohm_m2": 23.0, "lowest_plasma_frequency_eV": 2.41, "highest_plasma_frequency_eV": 2.87, "resistivity_times_mean_free_path_along_best_axis_1e-16_ohm_m2": 21.2, "resistivity_times_mean_free_path_along_worst_axis_1e-16_ohm_m2": 26.3}, "structure": {"cell": {"a": 7.293, "b": 4.472, "c": 7.312}, "sites": [["Nd", "4c", 0.0155, 0.25, 0.1846], ["Rh", "4c", 0.3548, 0.25, 0.9294], ["Ge", "4c", 0.1987, 0.25, 0.6063]], "relaxed_in": "r²SCAN", "starting_structure": "a calculated one from the Materials Project"}, "ground_state": {"method": "r²SCAN", "program": "our DFT code", "energy_above_hull_meV_per_atom": 7, "magnetic_order_without_4f_moments": "none"}, "notes_on_the_results": {"notes": ["The plasma frequency is 2.87 eV along c, 2.60 along b and 2.41 along a, with a root mean square of 2.63. On their own k-mesh, these sums have 0.59 states per eV and atom at the Fermi level.", "The resistivity times λ is 21.2 × 10⁻¹⁶ Ω m² along c, 22.1 along b and 26.3 along a, with a harmonic mean of 23.0.", "The remaining notes are on the crystal's structure and ground state.", "Learned potentials relaxed some other structures of this formula and put them higher, and DFT didn't calculate them, so one may still be lower."]}, "run_times": {"this_property": ["Our DFT code, r²SCAN single point with band energies, 5 runs (12 atoms, 180 k-points): from 11 s (bands at 63 k-points) to 22 s (bands at 320 k-points) on 16 vCPUs (AMD EPYC), summing to 89 s.", "BoltzTraP2, band interpolation and Boltzmann transport, 3 runs (12 atoms): from 3 s (7 bands, 63 irreducible k-points) to 5 s (7 bands, 375 irreducible k-points) on 4 vCPUs (AMD EPYC), summing to 11 s.", "Together these used 24 vCPU-minutes."]}}